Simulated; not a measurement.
{"formula": "K2Cr2USe6", "space_group": "C2/m", "property": "refractive index and optical absorption", "method": {"name": "r²SCAN+rVV10 by independent particles, moved to HSE06's gap, without excitons, local fields, phonons or spin–orbit coupling", "program": "dft", "known_error": "We have no test on magnets, and in our tests on 54 other crystals with direct gaps over 1.2 eV, it missed the refractive index measured below the gap by 3% on average."}, "notes": ["Spin–orbit coupling, which is left out, splits a partly filled f shell, and may change the gap and this spectrum markedly.", "HSE06 can open a false gap in a magnetic chalcogenide, pnictide or intermetallic compound of V, Cr, Fe, Co or Ni that is really a metal, or make a real gap far too wide: in one of our tests three times the measured one.", "The onsets share the error of HSE06's gap. We have no test on such magnets, and in our tests on four magnetic dioxides of actinides HSE06 missed the measured gap by 0.3 eV on average.", "Coordinates of k are in the reciprocal axes of the conventional cell.", "The remaining notes are on the crystal's structure and ground state.", "A partly filled 5f shell has several states in r²SCAN, and a calculation can end in one that is up to 0.1 eV per atom above the lowest, with another gap and another ranking of the magnetic orders.", "The ground state's moments on uranium are the spins alone, without the orbital moments that spin–orbit coupling brings. The real moments on uranium, and their order, may be quite different, or they may vanish.", "r²SCAN puts the filled 5f levels of uranium too high and the empty ones too low, so the real gap may be much wider than r²SCAN's.", "The ground state's two gaps alone don't show whether spin–orbit coupling has inverted the bands.", "r²SCAN+rVV10 can choose the wrong magnetic order, or give one to a crystal that really has none."], "caution": "Some of these results are doubtful; see the notes after them.", "values": {"refractive_index_at_long_wavelengths": 2.48, "electronic_permittivity": 6.13, "refractive_index_at_589_nm": 2.7, "refractive_index_at_589_nm_by_polarisation": {"nearly perpendicular to the ab plane": 2.34, "at 3° from a": 2.75, "along b": 2.99}, "birefringence_at_long_wavelengths": 0.364, "birefringence_at_589_nm": 0.652, "abbe_number": null, "onset_of_direct_absorption_at_1_per_μm_eV": 1.88, "onset_above_band_gap_eV": 0.31, "onset_of_direct_absorption_at_10_per_μm_eV": 2.65, "direct_absorption_at_589_nm_per_μm": 3.0, "efficiency_of_an_ideal_solar_cell_0.5_μm_thick_by_direct_absorption_percent": 19.8}, "structure": {"cell": {"a": 6.603, "b": 11.515, "c": 7.998, "beta": 104.79}, "sites": [["K", "4g", 0, 0.1594, 0], ["Cr", "4h", 0, 0.3321, 0.5], ["U", "2c", 0, 0, 0.5], ["Se", "4i", 0.3038, 0, 0.3088], ["Se", "8j", 0.2408, 0.1799, 0.6907]], "relaxed_in": "r²SCAN+rVV10", "starting_structure": "a calculated one from the Alexandria database"}, "ground_state": {"method": "r²SCAN+rVV10", "program": "dft", "energy_above_hull_meV_per_atom": 22, "magnetic_order": "ferromagnetic", "kind_of_order_is_decided_in_this_method": false}, "notes_on_the_results": {"notes": ["Every transition is moved up by 1.44 eV, which makes the least direct gap 1.80 eV, as in HSE06. The band gap in HSE06 is 1.56 eV, and without phonons nothing is absorbed between the two.", "The transition across r²SCAN+rVV10's least direct gap, at a point near k = (0.61, 0, −0.18), is forbidden or nearly so: its Kane energy 2|p|²/m is under 0.01 eV. The first transition at that point whose mean Kane energy is 1 eV or more lies 2.53 eV higher.", "The polarisations' onsets lie close together: their spread, from where one reaches 1 per μm to where all do, is 0.05 eV.", "Up to 9 eV, the mean ε₂, smoothed by 0.1 eV, has peaks of 0.89 at 2.2 eV, 2.6 at 2.8 eV, 8.1 at 4.6 eV and 6.8 at 5.7 eV.", "Light of 589 nm lies above the direct gap, so the index there is the real part of a complex one, which we haven't tested and which can change fast with the wavelength. The mean index rises by 0.1157 from 656 to 486 nm, for an Abbe number of 14.7, which doesn't count, since the crystal absorbs at or near those wavelengths.", "Sunlight (AM1.5G) offers 26.8 mA/cm² above the band gap of 1.56 eV, of which a film 500 nm thick on a mirror, with no reflection at its front, absorbs 17.2 by direct transitions. With only the radiative loss of a perfect absorber with that gap, a film's efficiency would be 19.8%. That is as uncertain as the absorption near the edge.", "The shift exceeds the gap that it corrects, so the strength of the absorption near the edge is uncertain. Where that absorption is strong, the index is uncertain too, even at long wavelengths. In a magnet one shift for all transitions is crude, and those within an ion's own shell, which colour many such crystals, are missing. With uranium, spin–orbit coupling could lower the edge by anything from almost nothing to about 1.2 eV, and no value from this spectrum is corrected for that. If p, d or f levels of uranium form a band edge, spin–orbit coupling mixes them, which can brighten a weak or forbidden transition, though not one that parity forbids. r²SCAN+rVV10 misplaces the f levels of uranium, so the transitions from or to them are unreliable.", "The remaining notes are on the crystal's structure and ground state.", "The magnetic order is undecided, since the lowest states are too close to rank with confidence."]}, "run_times": {"this_property": ["HSE06 single point with band energies, 2 runs (11 atoms, 30 k-points, bands at 7 k-points, spin-polarised): 8.1 to 11 min each on 16 vCPUs.", "PBEsol+U single point, 2 runs (11 atoms, 12 k-points, spin-polarised): 26 s to 4.1 min each on 4 vCPUs (Intel Xeon).", "PBEsol+U search for the lowest filling of the orbitals (11 atoms, 12 k-points, spin-polarised, light settings): 6.0 min on 4 vCPUs (Intel Xeon).", "r²SCAN+rVV10 single point with independent-particle optics, 2 runs (11 atoms, 160 k-points, spin-polarised): 2.9 min (1 k-point for the optics, 37 empty bands) and 19 min (76 empty bands, k·p interpolation between the k-points) on 16 vCPUs (Intel Xeon).", "Together these used 12 vCPU-hours."]}}